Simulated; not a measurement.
{"material": "amorphous SiO₂/largely crystalline HfO₂ with an oxide layer of 50% Lu and 50% Nd", "family": "dipole layers between amorphous silica and largely crystalline hafnia", "design": {"dopant": "Lu", "codopant": "Nd", "share": 50}, "added_cations_1e14_per_cm2": {"Lu": 3.63, "Nd": 3.63}, "method": "Learned potentials made this structure. NEP89 quenched the two films, and PET-MAD relaxed them, and then, with every mass set to 25 u, melted the middle of the stack at 5000 K, held it at 3200 K for 4.5 ps, cooled it to 1400 K in 9 ps and then to 100 K, and relaxed it. r²SCAN in our DFT code at 500 eV (PAW, Γ point, dipole correction) then relaxed it for up to 12 steps, towards 0.12 eV/Å. Atoms tagged 0 stayed where the potentials put them, and those tagged 2 moved as one body. The undoped stacks' and crystalline oxides' values were calculated beforehand in our DFT code, with the same PAW files. A threshold shift is the vacuum step of a blank, which is the same stack with a layer of HfO₂, less this stack's. The learned potential is poor for open 4f shells, so it melted La in place of Nd, and only the DFT relaxation tells the two apart. There Nd is trivalent, with its 4f electrons held in the core, so their levels are left out of the gap.", "check_against_measurements": "This method missed its check: for six elements, differences between mean shifts were 0.32 V off, where 0.25 was allowed and predicting no change gives 0.44. That supports a large change's direction, and not its size. The other quantities are unchecked. No measured shift was compared for Lu. No measured shift was compared for Nd.", "limits": "There is no silicon channel, gate metal or fixed charge, and the layer was put at the interface by hand. The potentials have no explicit long-range electrostatics. PET-MAD's energies favour large dipoles more than r²SCAN's do, so it probably exaggerates differences between layers. The slab's free faces can set its gap. The melt's height is fixed by an assumed volume for each oxide, which the added thickness mostly repeats.", "note": "This is one small glass. Its step scatters from glass to glass by 0.6 to 1.2 V, depending on the layer, so only the mean of many is a prediction. A state's shares are as our DFT code divides it among the atoms, and another division would give other shares.", "caution": "Some of these results are doubtful; see the notes after them.", "zero_of_the_shifts": "The blank only adds HfO₂ to HfO₂, which should shift nothing, yet its vacuum step lies 0.26 ± 0.05 V from that of the stack with no layer, for an unknown cause. So the zero of these shifts is unsure by about that much, and those from the blank were mostly more negative than the measured ones.", "threshold_shift_of_all_cells_V": {"mean": -0.295, "standard_error": 0.064, "cells": 128, "mean_from_the_stack_with_no_layer": -0.03}, "r2SCAN": {"vacuum_step_hafnia_less_silica_eV": -2.201, "slab_gap_eV": 3.93, "highest_filled_state_shares": {"O": 0.9, "Si": 0.03, "Hf": 0.01, "Nd": 0.0, "Lu": 0.06}, "lowest_empty_state_shares": {"O": 0.47, "Si": 0.01, "Hf": 0.3, "Nd": 0.21, "Lu": 0.01}, "threshold_shift_V": 0.906, "largest_force_left_eV_per_angstrom": 0.112, "dopants": {"Lu": {"effective_coordination_number": 4.89, "oxygen_bond_angstrom": 2.186, "share_of_its_oxygens_on_Si": 0.68, "share_of_its_oxygens_on_Hf": 0.32}, "Nd": {"effective_coordination_number": 5.79, "oxygen_bond_angstrom": 2.424, "share_of_its_oxygens_on_Si": 0.39, "share_of_its_oxygens_on_Hf": 0.61}}, "Si_O_Si_bridges": 39, "oxygens_on_one_Si": 18, "O_O_bonds": 0}, "structure_from_the_learned_potentials": {"cell_angstrom": [10.5, 10.5, 29.0], "elements": "O O Si O O O O Si O O O Si O O O Si O Si Si O O O O O O O Si O Si Si O O O Si O O Si O Si O Si O O O O Si O O Si O Si O O O O Si O O Si O O Si Si O O Si Si O Si Si O O O O Hf O O O O O O O O O Hf Hf O Hf Hf O O Hf O Hf O O O Hf O Hf Hf O O O O O O Hf Hf O O O Hf Hf O O Hf O Hf O O Hf O O O Hf O O O O Hf Hf O Hf O O O Hf O O O O Hf Hf O Nd O Lu O Nd O Nd O O Lu Lu O O O O O O Lu Nd", "tags": "10001001100001100100101100100110101011111001100111110011100001001111001122121112221222121112211211212121222122111212121122221221111222112111212111111111111111111111", "positions_angstrom": [[6.282, 8.581, 9.851], [10.329, 9.98, 5.384], [3.38, 1.358, 6.087], [6.757, 5.049, 8.281], [0.912, 9.376, 9.717], [6.169, 8.656, 5.584], [4.841, 9.188, 7.766], [2.478, 8.266, 15.017], [4.422, 6.634, 12.002], [3.032, 5.545, 5.159], [8.821, 7.913, 5.46], [7.364, 7.682, 6.127], [7.902, 3.769, 6.312], [8.475, 7.377, 10.289], [3.637, 9.343, 10.019], [0.332, 0.782, 6.202], [10.494, 8.426, 7.492], [3.421, 2.476, 9.088], [10.331, 9.633, 8.581], [9.469, 2.91, 8.308], [8.905, 5.583, 12.091], [4.723, 3.605, 8.908], [1.425, 7.049, 14.555], [1.767, 2.537, 9.276], [10.488, 4.592, 6.604], [1.016, 7.548, 5.193], [0.248, 3.212, 9.421], [3.54, 8.05, 5.821], [9.413, 3.357, 6.747], [5.271, 1.27, 11.149], [10.153, 3.58, 15.682], [0.295, 0.471, 7.806], [10.014, 3.005, 10.8], [10.304, 8.426, 5.862], [1.461, 9.553, 14.938], [1.853, 0.997, 5.767], [2.174, 8.89, 10.591], [2.211, 7.27, 10.601], [8.238, 0.653, 15.474], [6.858, 7.181, 12.448], [9.945, 2.656, 14.287], [9.912, 2.078, 5.88], [6.963, 6.157, 5.824], [4.288, 6.041, 9.479], [0.729, 4.752, 9.051], [3.625, 4.202, 5.925], [1.872, 6.428, 7.324], [3.786, 2.654, 13.74], [7.77, 8.358, 9.23], [3.818, 1.876, 10.585], [5.491, 4.95, 9.336], [1.926, 9.526, 12.02], [3.558, 1.579, 7.694], [3.666, 2.724, 5.235], [5.698, 0.484, 9.764], [5.073, 9.538, 9.324], [5.959, 4.826, 13.361], [4.324, 0.111, 5.62], [2.386, 6.914, 5.841], [5.187, 4.408, 6.292], [7.48, 7.823, 7.727], [8.488, 7.098, 11.91], [4.714, 9.126, 6.165], [2.556, 3.998, 7.148], [6.342, 2.353, 11.72], [5.852, 5.892, 12.197], [3.334, 6.151, 10.841], [2.728, 4.793, 11.403], [6.7, 4.818, 6.67], [1.29, 4.928, 7.56], [6.921, 4.278, 16.006], [8.782, 9.648, 9.092], [6.445, 5.61, 23.777], [1.195, 8.364, 22.016], [0.48, 5.736, 16.001], [1.187, 5.636, 21.825], [1.307, 9.714, 18.154], [1.674, 7.255, 19.127], [2.997, 1.569, 19.054], [4.699, 8.366, 22.004], [4.698, 0.391, 21.82], [6.445, 0.36, 23.772], [2.158, 4.667, 15.427], [2.943, 5.612, 23.771], [9.948, 9.484, 22.314], [8.193, 1.647, 23.409], [2.915, 4.671, 20.124], [8.194, 6.896, 23.406], [1.339, 0.538, 19.652], [6.018, 1.698, 19.032], [1.032, 4.504, 17.865], [4.695, 1.649, 23.403], [4.694, 3.115, 22.014], [4.659, 0.427, 19.661], [8.38, 9.548, 15.495], [9.945, 8.049, 23.841], [0.079, 7.571, 16.83], [10.186, 8.35, 18.613], [6.443, 8.051, 23.828], [4.732, 5.427, 19.639], [4.695, 6.901, 23.398], [4.602, 7.291, 18.991], [6.443, 2.801, 23.838], [6.329, 9.647, 20.09], [1.191, 3.112, 22.013], [9.942, 5.607, 23.777], [8.201, 8.361, 22.016], [3.007, 8.503, 18.298], [9.94, 4.231, 22.306], [9.942, 2.799, 23.834], [6.427, 4.591, 20.267], [9.988, 4.236, 20.167], [8.267, 5.288, 19.624], [2.941, 4.232, 22.306], [10.107, 9.814, 20.152], [2.948, 8.05, 23.828], [6.344, 8.344, 18.188], [9.948, 0.358, 23.786], [9.738, 3.272, 17.656], [7.042, 6.419, 18.432], [2.942, 2.8, 23.834], [2.948, 9.483, 22.303], [8.2, 0.385, 21.828], [4.696, 5.636, 21.821], [2.976, 7.807, 16.494], [1.193, 1.647, 23.406], [2.949, 0.359, 23.77], [4.72, 9.706, 18.005], [4.785, 4.233, 18.028], [9.749, 6.759, 19.74], [6.305, 2.959, 17.428], [6.445, 4.232, 22.308], [8.191, 3.108, 22.014], [1.192, 6.898, 23.405], [0.008, 1.758, 18.714], [8.037, 3.38, 18.686], [8.192, 5.635, 21.825], [1.057, 5.489, 19.709], [9.216, 6.318, 15.061], [2.976, 9.678, 20.176], [1.19, 0.389, 21.825], [8.268, 9.03, 18.287], [6.451, 9.484, 22.303], [7.681, 6.043, 16.308], [3.833, 8.812, 14.265], [2.996, 3.158, 16.968], [4.977, 0.253, 12.417], [8.228, 3.701, 11.591], [6.284, 5.064, 10.792], [8.189, 0.71, 19.451], [0.878, 2.634, 13.534], [2.688, 0.506, 13.378], [6.899, 0.874, 14.572], [9.135, 8.275, 12.785], [2.39, 4.096, 13.343], [5.9, 2.784, 14.005], [4.991, 2.26, 16.175], [8.1, 1.571, 16.878], [6.462, 7.71, 16.247], [8.589, 3.089, 13.551], [9.182, 5.303, 17.524], [9.673, 1.138, 14.842], [10.056, 8.47, 14.661], [6.106, 9.146, 13.94]]}, "structure_after_r2SCAN": {"cell_angstrom": [10.5, 10.5, 29.0], "elements": "O O Si O O O O Si O O O Si O O O Si O Si Si O O O O O O O Si O Si Si O O O Si O O Si O Si O Si O O O O Si O O Si O Si O O O O Si O O Si O O Si Si O O Si Si O Si Si O O O O Hf O O O O O O O O O Hf Hf O Hf Hf O O Hf O Hf O O O Hf O Hf Hf O O O O O O Hf Hf O O O Hf Hf O O Hf O Hf O O Hf O O O Hf O O O O Hf Hf O Hf O O O Hf O O O O Hf Hf O Nd O Lu O Nd O Nd O O Lu Lu O O O O O O Lu Nd", "tags": "10001001100001100100101100100110101011111001100111110011100001001111001122121112221222121112211211212121222122111212121122221221111222112111212111111111111111111111", "positions_angstrom": [[6.302, 8.598, 9.875], [10.329, 9.98, 5.384], [3.38, 1.358, 6.087], [6.757, 5.049, 8.281], [0.945, 9.329, 9.676], [6.169, 8.656, 5.584], [4.841, 9.188, 7.766], [2.73, 8.062, 14.732], [4.432, 6.415, 12.031], [3.032, 5.545, 5.159], [8.821, 7.913, 5.46], [7.364, 7.682, 6.127], [7.902, 3.769, 6.312], [8.474, 7.276, 10.162], [3.647, 9.321, 10.054], [0.332, 0.782, 6.202], [10.494, 8.426, 7.492], [3.446, 2.472, 9.085], [10.331, 9.633, 8.581], [9.469, 2.91, 8.308], [8.972, 5.454, 11.906], [4.723, 3.605, 8.908], [1.614, 6.957, 14.185], [1.804, 2.504, 9.256], [10.488, 4.592, 6.604], [1.016, 7.548, 5.193], [0.294, 3.168, 9.38], [3.54, 8.05, 5.821], [9.413, 3.357, 6.747], [5.323, 1.225, 11.079], [10.45, 3.211, 15.375], [0.295, 0.471, 7.806], [10.128, 2.879, 10.774], [10.304, 8.426, 5.862], [1.786, 9.411, 14.838], [1.853, 0.997, 5.767], [2.17, 8.825, 10.58], [2.263, 7.206, 10.598], [8.44, 0.363, 15.216], [6.91, 7.03, 12.35], [10.185, 2.294, 14.0], [9.912, 2.078, 5.88], [6.963, 6.157, 5.824], [4.396, 6.109, 9.436], [0.735, 4.724, 9.048], [3.625, 4.202, 5.925], [1.872, 6.428, 7.324], [3.925, 2.509, 13.892], [7.773, 8.357, 9.211], [3.854, 1.874, 10.606], [5.513, 4.934, 9.317], [1.848, 9.401, 12.022], [3.558, 1.579, 7.694], [3.666, 2.724, 5.235], [5.69, 0.489, 9.662], [5.069, 9.514, 9.318], [6.106, 4.692, 13.354], [4.324, 0.111, 5.62], [2.386, 6.914, 5.841], [5.187, 4.408, 6.292], [7.48, 7.823, 7.727], [8.53, 6.962, 11.76], [4.714, 9.126, 6.165], [2.556, 3.998, 7.148], [6.408, 2.286, 11.644], [5.895, 5.733, 12.18], [3.399, 6.092, 10.762], [2.833, 4.645, 11.099], [6.7, 4.818, 6.67], [1.29, 4.928, 7.56], [7.209, 3.909, 15.697], [8.791, 9.646, 9.119], [6.752, 5.345, 23.349], [1.502, 8.099, 21.588], [0.685, 5.555, 15.624], [1.493, 5.372, 21.397], [1.612, 9.426, 17.775], [1.976, 6.984, 18.727], [3.303, 1.278, 18.567], [5.005, 8.101, 21.576], [5.004, 0.126, 21.392], [6.752, 0.095, 23.344], [2.31, 4.526, 14.947], [3.249, 5.347, 23.343], [10.254, 9.219, 21.886], [8.5, 1.382, 22.981], [3.222, 4.401, 19.736], [8.5, 6.631, 22.978], [1.657, 0.282, 19.222], [6.364, 1.464, 18.833], [1.366, 4.235, 17.455], [5.002, 1.384, 22.975], [5.0, 2.85, 21.586], [4.964, 0.156, 19.222], [8.515, 9.257, 15.239], [10.251, 7.784, 23.413], [0.286, 7.389, 16.44], [10.492, 8.084, 18.259], [6.749, 7.786, 23.4], [5.014, 5.171, 19.225], [5.001, 6.636, 22.97], [4.912, 7.036, 18.611], [6.749, 2.536, 23.41], [6.619, 9.354, 19.666], [1.497, 2.847, 21.585], [10.248, 5.342, 23.349], [8.507, 8.096, 21.588], [3.314, 8.223, 17.906], [10.247, 3.966, 21.878], [10.248, 2.534, 23.406], [6.712, 4.333, 19.824], [10.306, 3.964, 19.728], [8.569, 5.033, 19.198], [3.248, 3.967, 21.878], [10.411, 9.543, 19.764], [3.255, 7.786, 23.4], [6.647, 8.07, 17.771], [10.255, 0.094, 23.358], [10.093, 3.016, 17.345], [7.336, 6.146, 17.994], [3.249, 2.535, 23.406], [3.254, 9.219, 21.875], [8.507, 0.12, 21.4], [5.002, 5.371, 21.393], [3.231, 7.424, 16.145], [1.5, 1.383, 22.978], [3.256, 0.095, 23.342], [5.03, 9.43, 17.568], [5.002, 4.014, 17.593], [10.066, 6.47, 19.341], [6.568, 2.716, 17.229], [6.751, 3.968, 21.88], [8.498, 2.843, 21.586], [1.498, 6.633, 22.977], [0.241, 1.437, 18.379], [8.365, 3.125, 18.325], [8.499, 5.37, 21.397], [1.384, 5.209, 19.287], [9.454, 6.079, 14.678], [3.294, 9.414, 19.77], [1.497, 0.124, 21.397], [8.569, 8.762, 17.945], [6.758, 9.219, 21.875], [7.911, 5.732, 15.874], [4.075, 8.656, 14.014], [3.342, 2.975, 16.329], [5.083, 0.18, 12.319], [8.301, 3.559, 11.449], [6.299, 4.944, 10.771], [8.503, 0.385, 19.023], [1.124, 2.214, 13.257], [2.925, 0.279, 13.285], [7.148, 0.637, 14.274], [9.153, 8.163, 12.608], [2.542, 3.785, 12.982], [6.139, 2.579, 13.931], [5.356, 1.869, 15.987], [8.334, 1.232, 16.624], [6.685, 7.412, 15.832], [8.827, 2.822, 13.33], [9.468, 5.045, 17.098], [9.887, 0.77, 14.544], [10.326, 8.379, 14.341], [6.366, 8.952, 13.768]]}, "notes_on_the_results": {"known_limit": "Where our DFT code holds a lanthanide's 4f shell in the core, it uses pslibrary's PAW files with an added f projector. That projector was set by agreement with VASP, so a repeat in VASP isn't wholly independent. "}, "run_times": ["melt and quench of 2 cells with the learned potential PET-MAD, 64 runs (164 atoms): 2,451 to 6,297 s each on 4 vCPUs (AMD EPYC, Intel Xeon).", "r²SCAN relaxation in our DFT code, 128 runs (164 atoms): 128 to 1,250 s each on 16 vCPUs (AMD EPYC, Intel Xeon).", "HSE06 single point in our DFT code, 4 runs (164 atoms): 422 to 1,020 s each on 16 vCPUs (AMD EPYC, Intel Xeon)."]}